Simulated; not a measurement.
{"film": "amorphous Hf₂Si₂O₅N₂", "guest": "Pb", "method": "Plane-wave PAW DFT in our DFT code, at Γ, in fixed periodic cells with one added atom of the guest. Many starts were proposed by a learned potential, and r²SCAN found every structure here, with a cutoff of 330 eV, coarse grids and a held total spin. Energies are single points at those structures, with a free spin and the program's search for lower electronic states, in r²SCAN, r²SCAN+rVV10 and PBEsol at 570 eV, and in HSE06 and DD-PBE0 at 510 eV. (The cutoffs are smooth, and the program's warnings quote their upper ends, 10% higher.) Another method may prefer another site, spin or path than r²SCAN's. DD-PBE0 is PBE0 with 1/ε∞ of exact exchange, here 0.27. A full shell with a wide gap was tested for a magnetic state only in r²SCAN. There is no spin–orbit coupling, and no thermal or zero-point term. A cell's highest filled and lowest empty Kohn–Sham levels are given where they lie at the guest, shifted for its images, which can put them outside the gap.", "cells": "The film is modelled by 6 periodic cells, with no surface, which were chosen from 12 for a low energy, a wide gap and few dangling bonds. First the learned potential PET-MAD-S 1.6 quenched them from the melt at a median rate of about 70 K/ps, with springs to keep hot anions from pairing. r²SCAN, in an earlier build of our DFT code, then aged each by keeping whichever of over 100 local disturbances lowered it, and r²SCAN+rVV10 relaxed it to zero stress. This record uses 2 of them.", "check_against_measurements": "We found no measured energy of solution or charge level to check these against. Ten ions' bonds in silica, two silicate glasses and As₂Se₃ were a mean of 3.7% from those in X-ray absorption, and mostly too long, which missed our mark of 3%. The measured ions have compensating charges nearby, which these lack, and six are in a glass of another composition.", "known_errors": "Cells scatter by a median 0.14 eV, and in 10 trials another seed's first search moved the stablest energy by a mean of 0.15 eV (each about 6% of a typical one), and at worst by 0.65 eV. In cells four times as large, 9 energies at charge +1 moved by a mean of 0.02 eV (about 1%), 16 at +2 by 0.10 eV (2%), and 10 at higher charges by 0.25 eV (5%), and at worst by 0.53 eV. About a tenth of charged sites have a potential that is centred away from the guest, and can be further off. VASP's r²SCAN, at the same structures, differed from 21 energies of solution by a mean of 0.04 eV (1.5%). A search twice as hard found a site over 0.1 eV lower for 16 of 81 charges, and ended that much higher for 3. Real films have rarer and deeper sites, and other defects, than a few small cells do, and their density may differ.", "film_alone": {"atoms_in_a_cell": {"Hf": 20, "N": 20, "O": 50, "Si": 20}, "density_g_per_cm3": 6.31, "r²SCAN_permittivity_at_Γ_as_a_median_of_three_cells": {"static": 11.9, "optical": 3.76}, "gap_at_Γ_eV": {"r²SCAN": 3.48, "r²SCAN+rVV10": 3.44, "PBEsol": 3.03, "HSE06": 4.38, "DD-PBE0": 5.3}}, "definitions": "An energy of solution is that of moving one atom from its own crystal (fcc Pb, relaxed in each semilocal method on a dense mesh), or from the vacuum, to the lowest site found in a cell. Any electrons go to or from the middle of that method's gap. A real contact sets another Fermi level, and each eV higher adds the charge × 1 eV, so a negative energy needn't mean that the metal dissolves. A charge is the whole cell's, and needn't be the guest's oxidation state. Its images are corrected by Kumagai and Oba's scheme. Charges from 0 to +4 were tried. A learned potential relaxed over 100 starts in a cell, in its voids and its bonds, and at each charge r²SCAN relaxed the lowest few and some others. The guest replaces no atom, so a slow reaction with the film could end lower. A charge has values only if r²SCAN leaves no loose electron, hole or spin in the film in at least half of the cells, though the film's own bonds may take up or give a pair of electrons. A level under 0 or over the gap lies in a band. Two of the film's atoms count as bonded up to 0.33 Å over their covalent radii's sum, unless both are Si, Ge, B or P and they share two or more N, O or C neighbours. A bond is listed as broken or made only if their distance also changes by over 0.5 Å, and a metal's contacts with metals, Si or Ge aren't listed.", "stablest_charge_at_mid-gap": {"r²SCAN": "+2", "r²SCAN+rVV10": "+2", "PBEsol": "+2", "HSE06": "+2", "DD-PBE0": "+2"}, "its_mean_energy_of_solution_eV": {"from_its_crystal": {"r²SCAN": 0.5, "r²SCAN+rVV10": 0.19, "PBEsol": 0.45}, "from_the_free_atom": {"r²SCAN": -2.31, "r²SCAN+rVV10": -2.91, "PBEsol": -2.9, "HSE06": -2.25, "DD-PBE0": -2.31}}, "references'_moments_μB": {"the_free_atom": 2.0}, "mean_charge_levels_over_the_valence_edge_eV": {"r²SCAN": {"+4/+3": -0.92, "+3/+2": -0.28, "+2/+1": 2.56, "+1/0": 2.63}, "r²SCAN+rVV10": {"+4/+3": -0.92, "+3/+2": -0.27, "+2/+1": 2.54, "+1/0": 2.62}, "PBEsol": {"+4/+3": -0.83, "+3/+2": -0.52, "+2/+1": 2.4, "+1/0": 2.45}, "HSE06": {"+4/+3": -0.41, "+3/+2": 0.2, "+2/+1": 3.24, "+1/0": 3.25}, "DD-PBE0": {"+4/+3": 0.06, "+3/+2": 0.68, "+2/+1": 3.73, "+1/0": 3.74}}, "methods_agree_on": {"the_stablest_charge": true, "the_sign_from_its_crystal": true, "the_sign_from_the_free_atom": true}, "by_charge": {"0": {"mean_from_its_crystal_eV": {"r²SCAN": 2.21, "r²SCAN+rVV10": 1.91, "PBEsol": 2.28}, "mean_from_the_free_atom_eV": {"r²SCAN": -0.6, "r²SCAN+rVV10": -1.19, "PBEsol": -1.07, "HSE06": -0.14, "DD-PBE0": -0.14}, "r²SCAN_lowest_sites": {"cell 1": {"from_its_crystal_eV": 2.78, "film's_bonds_changed": {"broken": {"Hf–O": 9, "Hf–N": 2, "Si–O": 1}, "made": {"Hf–O": 6, "Hf–N": 4, "Si–O": 1}}, "neighbours_Å": "O 2.38, O 2.40, N 2.48, O 2.52", "guest's_Bader_charge_e": 1.38, "cell's_moment_μB": 0, "atoms_within_3.6_Å_of_the_guest_xyz": "O -0.04 -1.97 -1.33; O -1.99 -0.01 -1.34; N 2.20 -0.18 -1.13; O 0.76 -0.51 2.34; O -1.68 -1.85 1.37; O -0.15 1.60 -2.35; O 1.70 1.92 1.48; Si 2.00 0.56 2.34; Si -1.71 1.20 -2.36; Hf 1.89 1.05 -2.74; Si 3.51 0.17 -0.14; Hf -2.00 -2.03 -2.16"}, "cell 2": {"from_its_crystal_eV": 1.64, "film's_bonds_changed": "none", "neighbours_Å": "N 2.54, Hf 3.26", "guest's_Bader_charge_e": 0.2, "cell's_moment_μB": 2.0, "guest's_Hirshfeld_moment_μB": 1.15, "highest_filled_level": {"over_the_film's_valence_edge_eV": 2.33, "share_on_the_guest": 0.58}, "atoms_within_3.6_Å_of_the_guest_xyz": "N -0.42 -0.27 2.49; O 2.48 0.46 -1.86; Hf -1.52 2.88 0.19; O -0.20 -3.06 1.19; Hf -1.71 -1.99 2.02; Si 1.14 -0.42 3.19; O -0.72 2.65 2.18; O 0.42 3.52 0.10"}}}, "+1": {"mean_from_its_crystal_eV": {"r²SCAN": 1.33, "r²SCAN+rVV10": 1.02, "PBEsol": 1.34}, "mean_from_the_free_atom_eV": {"r²SCAN": -1.49, "r²SCAN+rVV10": -2.08, "PBEsol": -2.01, "HSE06": -1.21, "DD-PBE0": -1.23}, "r²SCAN_lowest_sites": {"cell 1": {"from_its_crystal_eV": 1.75, "charge_correction_in_that_eV": 0.1, "film's_bonds_changed": {"broken": {"Hf–O": 9, "Hf–N": 2, "Si–O": 1}, "made": {"Hf–O": 7, "Hf–N": 4, "Si–O": 1}}, "neighbours_Å": "O 2.40, O 2.40, N 2.49, O 2.50", "guest's_Bader_charge_e": 1.39, "cell's_moment_μB": 1.0, "guest's_Hirshfeld_moment_μB": 0.01, "atoms_within_3.6_Å_of_the_guest_xyz": "O -1.97 0.00 -1.38; O -0.11 -2.03 -1.28; N 2.21 -0.19 -1.15; O 0.77 -0.49 2.33; O -1.68 -1.82 1.36; O -0.13 1.62 -2.38; O 1.70 1.93 1.45; Si 2.00 0.59 2.33; Si -1.69 1.22 -2.40; Hf 1.90 1.05 -2.75; Si 3.52 0.18 -0.15; Hf -0.94 -1.39 3.17; Hf -2.02 -1.96 -2.22"}, "cell 2": {"from_its_crystal_eV": 0.9, "charge_correction_in_that_eV": 0.16, "film's_bonds_changed": "none", "neighbours_Å": "N 2.49, Hf 3.15", "guest's_Bader_charge_e": 0.8, "cell's_moment_μB": 1.0, "guest's_Hirshfeld_moment_μB": 0.54, "highest_filled_level": {"over_the_film's_valence_edge_eV": 1.49, "share_on_the_guest": 0.52}, "lowest_empty_level": {"over_the_film's_valence_edge_eV": 2.77, "share_on_the_guest": 0.45}, "atoms_within_3.6_Å_of_the_guest_xyz": "N -0.90 -0.91 2.14; O -1.14 1.85 1.71; O -0.10 2.80 -0.30; O 1.93 -0.19 -2.21; Hf -2.13 2.31 -0.19; Si 0.64 -1.09 2.89; N 2.21 -1.33 2.07; N 1.84 2.09 1.86; O 3.31 0.64 0.22"}}}, "+2": {"mean_from_its_crystal_eV": {"r²SCAN": 0.5, "r²SCAN+rVV10": 0.19, "PBEsol": 0.45}, "mean_from_the_free_atom_eV": {"r²SCAN": -2.31, "r²SCAN+rVV10": -2.91, "PBEsol": -2.9, "HSE06": -2.25, "DD-PBE0": -2.31}, "r²SCAN_lowest_sites": {"cell 1": {"from_its_crystal_eV": 0.8, "charge_correction_in_that_eV": 0.39, "film's_bonds_changed": {"broken": {"Hf–O": 10, "Hf–N": 2, "Si–O": 1}, "made": {"Hf–O": 7, "Hf–N": 4, "Si–O": 1}}, "neighbours_Å": "O 2.39, O 2.46, O 2.49, N 2.50", "guest's_Bader_charge_e": 1.4, "cell's_moment_μB": 0, "atoms_within_3.6_Å_of_the_guest_xyz": "O -1.95 0.12 -1.37; O -0.25 -2.09 -1.28; O 0.77 -0.41 2.33; N 2.20 -0.13 -1.18; O -1.66 -1.74 1.34; O 1.67 2.01 1.41; O -0.13 1.73 -2.41; Si 1.98 0.68 2.31; Si -1.69 1.32 -2.41; Si 3.50 0.26 -0.18; Hf 1.90 1.13 -2.77; Hf -0.93 -1.32 3.15; Hf -2.09 -1.75 -2.30"}, "cell 2": {"from_its_crystal_eV": 0.2, "charge_correction_in_that_eV": 0.51, "film's_bonds_changed": {"broken": {"Hf–O": 3, "Si–N": 1}, "made": {"Hf–O": 1, "Si–O": 1}}, "neighbours_Å": "N 2.36, N 2.57, N 2.59", "guest's_Bader_charge_e": 1.26, "cell's_moment_μB": 0, "highest_filled_level": {"over_the_film's_valence_edge_eV": -0.48, "share_on_the_guest": 0.03}, "atoms_within_3.6_Å_of_the_guest_xyz": "N 1.84 -0.66 1.31; N -1.67 -0.64 1.84; N 1.21 2.09 0.93; O -1.68 2.11 0.90; O 1.51 0.39 -2.73; Si 3.13 -0.39 0.29; Si -0.56 -0.86 3.11; O 0.34 0.48 3.25; N 2.85 -1.34 -1.13; Si 1.22 1.69 2.64; Si 1.68 -2.26 1.92; O -1.20 -3.19 0.31; O 3.35 1.12 -0.38"}}}, "+3": {"mean_from_its_crystal_eV": {"r²SCAN": 2.52, "r²SCAN+rVV10": 2.18, "PBEsol": 2.48}, "mean_from_the_free_atom_eV": {"r²SCAN": -0.3, "r²SCAN+rVV10": -0.92, "PBEsol": -0.86, "HSE06": -0.27, "DD-PBE0": -0.34}, "r²SCAN_lowest_sites": {"cell 1": {"from_its_crystal_eV": 2.94, "charge_correction_in_that_eV": 0.9, "film's_bonds_changed": {"broken": {"Hf–O": 9, "Hf–N": 2, "Si–O": 1}, "made": {"Hf–O": 7, "Hf–N": 4, "Si–O": 1}}, "neighbours_Å": "O 2.39, O 2.48, N 2.49, O 2.50", "guest's_Bader_charge_e": 1.41, "cell's_moment_μB": 1.0, "atoms_within_3.6_Å_of_the_guest_xyz": "O -2.01 0.11 -1.28; O 0.74 -0.40 2.34; N 2.18 -0.14 -1.18; O -0.31 -2.09 -1.33; O -1.67 -1.79 1.35; O -0.14 1.60 -2.41; O 1.63 2.01 1.40; Si 1.95 0.69 2.31; Si -1.71 1.25 -2.39; Si 3.48 0.26 -0.17; Hf 1.91 1.14 -2.75; Hf -0.95 -1.32 3.14; Hf -2.22 -1.73 -2.23"}, "cell 2": {"from_its_crystal_eV": 2.09, "charge_correction_in_that_eV": 1.19, "film's_bonds_changed": {"broken": {"Hf–O": 3, "Si–N": 1}, "made": {"Hf–O": 1, "Si–O": 1}}, "neighbours_Å": "N 2.45, N 2.51, N 2.59, O 2.61", "guest's_Bader_charge_e": 1.32, "cell's_moment_μB": 1.0, "lowest_empty_level": {"over_the_film's_valence_edge_eV": 0.05, "share_on_the_guest": 0.02}, "atoms_within_3.6_Å_of_the_guest_xyz": "N 1.93 -0.98 1.16; N -1.52 -0.78 1.84; N 1.40 1.95 0.98; O -1.50 1.93 0.92; O 1.65 0.22 -2.72; O 0.62 0.25 3.16; Si -0.39 -1.03 3.09; Si 3.32 -0.57 0.26; O -0.56 3.18 -1.04; Si 1.38 1.60 2.69; O -1.06 -3.33 0.32; N 2.99 -1.53 -1.12; O 3.43 0.93 -0.43"}}}, "+4": {"mean_from_its_crystal_eV": {"r²SCAN": 5.18, "r²SCAN+rVV10": 4.82, "PBEsol": 4.83}, "mean_from_the_free_atom_eV": {"r²SCAN": 2.37, "r²SCAN+rVV10": 1.72, "PBEsol": 1.48, "HSE06": 2.34, "DD-PBE0": 2.25}, "r²SCAN_lowest_sites": {"cell 1": {"from_its_crystal_eV": 5.69, "charge_correction_in_that_eV": 1.7, "film's_bonds_changed": {"broken": {"Hf–O": 5, "Hf–N": 1}, "made": {"Hf–O": 5, "Hf–N": 1}}, "neighbours_Å": "O 2.08, N 2.19, N 2.19, O 2.21, O 2.67", "guest's_Bader_charge_e": 1.94, "cell's_moment_μB": 0, "lowest_empty_level": {"over_the_film's_valence_edge_eV": 0.11, "share_on_the_guest": 0.28}, "atoms_within_3.6_Å_of_the_guest_xyz": "O 1.09 -1.36 1.14; N 0.67 2.08 0.03; N -1.35 0.16 -1.71; O -1.77 -0.07 1.32; O -0.19 -2.25 -1.42; O 2.02 -0.88 -1.94; Si -1.62 -1.60 -1.90; O 1.33 1.05 2.54; Si -0.28 3.13 0.99; O 0.76 1.28 -2.95; Hf 2.59 1.77 1.03; Si -0.96 1.57 -2.76; O 2.88 1.40 -0.97; O -1.32 2.38 2.01; Hf -3.40 0.12 -0.23; Si -2.33 1.09 2.36; N -2.83 -1.92 -0.77; O 3.34 -0.05 1.28"}, "cell 2": {"from_its_crystal_eV": 4.68, "charge_correction_in_that_eV": 1.86, "film's_bonds_changed": {"broken": {"Hf–O": 3, "Si–N": 1}, "made": {"Hf–O": 1, "Si–O": 1}}, "neighbours_Å": "N 2.45, N 2.50, O 2.59, N 2.60", "guest's_Bader_charge_e": 1.33, "cell's_moment_μB": 0.81, "atoms_within_3.6_Å_of_the_guest_xyz": "N 1.94 -1.03 1.09; N -1.48 -0.79 1.85; O -1.46 1.93 0.94; N 1.45 1.93 0.99; O 1.69 0.20 -2.69; O 0.68 0.23 3.14; Si -0.36 -1.03 3.09; O -0.53 3.19 -1.03; Si 3.36 -0.57 0.27; Si 1.43 1.59 2.70; O -1.02 -3.33 0.33; N 3.04 -1.55 -1.11"}}}}, "doubts": ["Some of these results are doubtful; see the notes after them."], "notes_on_the_results": {"doubts": ["At charge 0 in cell 1, in r²SCAN, r²SCAN+rVV10, PBEsol, HSE06 and DD-PBE0, an electron lies in the film, away from the guest.", "At charge 0 in cell 1, the film ends 0.26 eV lower in r²SCAN once the guest is taken out again, and that gain isn't counted.", "At charge 0, the cells' sites rank quite differently in PBEsol than in r²SCAN, so the mean there is probably too high, and its levels unsure.", "At charge +1 in cell 1, in r²SCAN, r²SCAN+rVV10, PBEsol, HSE06 and DD-PBE0, an electron lies in the film, away from the guest.", "At charge +1 in cell 1, the film ends 0.26 eV lower in r²SCAN once the guest is taken out again, and that gain isn't counted.", "At charge +2 in cell 1, the film ends 0.26 eV lower in r²SCAN once the guest is taken out again, and that gain isn't counted.", "At charge +3 in cell 1, in r²SCAN, r²SCAN+rVV10, PBEsol, HSE06 and DD-PBE0, a hole lies in the film, or in a new bond between its anions.", "At charge +3 in cell 1, the film ends 0.26 eV lower in r²SCAN once the guest is taken out again, and that gain isn't counted.", "At charge +4 in cell 2, in r²SCAN, r²SCAN+rVV10, PBEsol, HSE06 and DD-PBE0, a hole lies in the film, or in a new bond between its anions.", "At charge +4 in cell 2, the state in r²SCAN, r²SCAN+rVV10 and PBEsol has a moment of about 1 μB, but the structure was found with 0.", "At charge +4 in cell 2, the state in HSE06 and DD-PBE0 has a moment of about 2 μB, but the structure was found with 0."]}, "run_times": ["the guest's starting places, by geometry alone, 2 runs: 9 to 11 s each on 4 vCPUs (AMD EPYC 9755).", "relaxations with a learned potential, and not DFT, 20 runs (111 atoms): 4 to 41 s each on one shared H100.", "relaxations at each charge, in r²SCAN at the searches' cutoff, in our DFT code, 2 runs (111 atoms): 126 to 144 s each on one H100.", "single points in r²SCAN, then r²SCAN+rVV10, then PBEsol, with the search for lower states, in our DFT code, 12 runs (110 to 111 atoms): 100 to 904 s each on 8 vCPUs (AMD EPYC, AMD EPYC 9755).", "single points in HSE06, then DD-PBE0, with the search for lower states, in our DFT code, 2 runs (110 atoms): 17 to 23 s each on one H200.", "relaxations at each charge, in r²SCAN at the searches' cutoff, in our DFT code (111 atoms): 1,009 s on 4 vCPUs (AMD EPYC 9755).", "single points in HSE06, then DD-PBE0, with the search for lower states, in our DFT code, 10 runs (111 atoms): 20 to 66 s each on one H100.", "relaxations of the film with the guest taken out, in r²SCAN at the searches' cutoff, in our DFT code, 2 runs (110 atoms): 510 to 719 s each on 4 vCPUs (AMD EPYC 9755).", "single points in r²SCAN, with the search for lower states, in our DFT code, 2 runs (110 atoms): 340 to 885 s each on 8 vCPUs (AMD EPYC 9755).", "the free atom in r²SCAN, in our DFT code (1 atoms): 520 s on 8 vCPUs (AMD EPYC).", "the free atom in r²SCAN+rVV10, in our DFT code (1 atoms): 533 s on 8 vCPUs (AMD EPYC).", "the free atom in PBEsol, in our DFT code (1 atoms): 472 s on 8 vCPUs (AMD EPYC).", "the free atom in HSE06, in our DFT code (1 atoms): 110 s on 8 vCPUs (AMD EPYC).", "the free atom in DD-PBE0, in our DFT code (1 atoms): 169 s on 8 vCPUs (AMD EPYC 9755).", "the guest's own crystal, relaxed in r²SCAN, in our DFT code (1 atoms): 16 s on 8 vCPUs (AMD EPYC).", "the guest's own crystal, relaxed in r²SCAN+rVV10, in our DFT code (1 atoms): 16 s on 8 vCPUs (AMD EPYC).", "the guest's own crystal, relaxed in PBEsol, in our DFT code (1 atoms): 12 s on 8 vCPUs (AMD EPYC)."]}